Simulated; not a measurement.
{"formula": "Na2Mg(SeO4)2·2H2O", "space_group": "P-1", "property": "Seebeck coefficient against doping and temperature", "of": {"carriers": "holes"}, "method": {"name": "Boltzmann equation at a constant relaxation time, on r²SCAN's bands with spin–orbit coupling", "program": "The DFT code and BoltzTraP2 26.3.1", "known_error": "In our only tests with gaps over 1 eV in r²SCAN, on three oxides and TiCoSb, whose gaps reach 2.2 eV, it fell short of all 14 measured coefficients, typically by a third."}, "notes": ["BoltzTraP2 interpolated the bands from 229 k-points that symmetry leaves distinct, and misses further points near the edges by about 1 meV.", "Each mass is that of one parabolic band with as many holes and the same conductivity or Seebeck coefficient.", "The values without an axis are for grains of all orientations side by side. In so low a symmetry the axes are the conductivity's principal ones, which are found anew at each doping and temperature.", "While one sign of carrier conducts, the coefficient depends on how the relaxation time changes with energy, and not on its length. The second set of values has scattering in proportion to the density of states, which in doped crystals missed measurements by more, nearly always falling short, and sometimes had the wrong sign.", "Doping only moves the Fermi level in the static crystal's bands, which is crude at 10²¹ per cm³. Phonon drag and polarons are left out, and whether the crystal can be so doped or so heated isn't calculated.", "The remaining notes are on the crystal's structure and ground state.", "The gap in r²SCAN is typically 20 to 30% too narrow, by our tests."], "caution": "Some of these results are doubtful; see the notes after them.", "structure": {"cell": {"a": 5.533, "b": 5.918, "c": 7.191, "alpha": 108.45, "beta": 98.67, "gamma": 107.39}, "sites": [["Na", "2i", 0.3405, 0.7171, 0.2521], ["Mg", "1a", 0, 0, 0], ["H", "2i", 0.079, 0.1545, 0.7002], ["H", "2i", 0.1419, 0.1202, 0.3901], ["Se", "2i", 0.3331, 0.6662, 0.7594], ["O", "2i", 0.068, 0.9588, 0.2703], ["O", "2i", 0.0912, 0.6678, 0.8705], ["O", "2i", 0.2846, 0.3643, 0.6274], ["O", "2i", 0.3501, 0.8319, 0.6163], ["O", "2i", 0.3919, 0.2301, 0.058]], "relaxed_in": "r²SCAN", "starting_structure": "a calculated one from the Open Quantum Materials Database"}, "values": {"net_doping_per_cm3": [1e+18, 1e+19, 1e+20, 1e+21], "seebeck_coefficient_microvolt_per_K": {"300 K": [738, 540, 344, 164], "600 K": [834, 635, 437, 243], "900 K": [879, 681, 483, 286]}, "seebeck_coefficient_with_scattering_by_density_of_states_microvolt_per_K": {"300 K": [648, 450, 253, 74], "600 K": [760, 562, 364, 172], "900 K": [824, 626, 428, 233]}, "seebeck_coefficient_by_axis_microvolt_per_K": {"best conducting": {"300 K": [728, 530, 334, 154], "600 K": [823, 625, 427, 232], "900 K": [872, 673, 475, 278]}, "second": {"300 K": [755, 556, 361, 177], "600 K": [837, 638, 440, 243], "900 K": [871, 673, 474, 276]}, "third": {"300 K": [747, 549, 353, 177], "600 K": [858, 659, 462, 269], "900 K": [907, 709, 510, 314]}}, "conductivity_over_relaxation_time_1e18_per_ohm_m_s": {"300 K": [0.0041, 0.04, 0.4, 3.2], "600 K": [0.002, 0.02, 0.2, 1.8], "900 K": [0.0014, 0.013, 0.13, 1.3]}, "conductivity_over_relaxation_time_by_axis_1e18_per_ohm_m_s": {"best conducting": {"300 K": [0.007, 0.07, 0.68, 5.4], "600 K": [0.0032, 0.032, 0.32, 2.9], "900 K": [0.0021, 0.021, 0.2, 1.9]}, "second": {"300 K": [0.0031, 0.031, 0.3, 2.6], "600 K": [0.0017, 0.017, 0.17, 1.5], "900 K": [0.0011, 0.011, 0.11, 1.0]}, "third": {"300 K": [0.0021, 0.021, 0.2, 1.7], "600 K": [0.0012, 0.012, 0.12, 1.1], "900 K": [0.00089, 0.0089, 0.089, 0.86]}}, "fermi_level_below_the_valence_band_top_eV": {"300 K": [-0.16, -0.1, -0.04, 0.03], "600 K": [-0.4, -0.28, -0.16, -0.04], "900 K": [-0.66, -0.48, -0.3, -0.12]}, "conductivity_mass_in_electron_masses": {"300 K": [6.9, 7.0, 7.1, 8.7], "600 K": [14, 14, 14, 15], "900 K": [21, 21, 21, 22]}, "seebeck_mass_in_electron_masses": {"300 K": [6.6, 6.6, 6.7, 7.0], "600 K": [7.0, 7.0, 7.0, 6.9], "900 K": [6.6, 6.6, 6.6, 6.5]}, "highest_power_factor_over_relaxation_time_1e10_W_per_m_K2_s": {"300 K": 8.7, "600 K": 11, "900 K": 10}, "doping_at_that_power_factor_per_cm3": {"300 K": 9e+20, "600 K": 1e+21, "900 K": 1e+21}, "seebeck_coefficient_at_that_power_factor_microvolt_per_K": {"300 K": 172, "600 K": 243, "900 K": 286}, "gap_of_these_bands_eV": 4.6}, "ground_state": {"method": "r²SCAN", "program": "dft", "energy_above_hull_meV_per_atom": 0, "magnetic_order": "none"}, "notes_on_the_results": {"notes": ["The holes are so heavy that they may hop rather than move in bands, which the calculation assumes.", "The bands have a gap of 4.60 eV, against a gap of 4.60 eV without spin–orbit coupling.", "Within 0.3 eV of their top, the valence bands have maxima at the zone-boundary point k = (0, 0.5, −0.5) (one valley), at the zone-boundary point k = (0, 0, 0.5) (one valley, 0.10 eV lower), at the zone-boundary point k = (0, 0.5, 0) (one valley, 0.10 eV lower), at the zone-boundary point k = (0, 0, 0.5) (one valley, 0.15 eV lower) and further off at other points. Here k is in the reciprocal axes of the conventional cell. Valleys with a barrier of under 15 meV between them count as one.", "The highest power factor is sought among the dopings of 10¹⁷ to 10²¹ per cm³ that give the coefficient the carriers' own sign, and leave the Fermi level within 0.5 eV of the gap. At 600 and 900 K it is still rising at one of those limits."]}, "run_times": {"this_property": ["r²SCAN+SOC single point with band energies, 3 runs (19 atoms, 48 k-points): from 14 s (bands at 32 k-points) to 36 s (bands at 131 k-points) on 16 vCPUs (AMD EPYC), summing to 82 s.", "BoltzTraP2, band interpolation and Boltzmann transport (19 atoms, 12 bands, 229 irreducible k-points): 9 s on 4 vCPUs (AMD EPYC).", "BoltzTraP2, band interpolation and search for valleys (19 atoms, 12 bands, 229 irreducible k-points): 6 s on 4 vCPUs (AMD EPYC).", "Together these used 23 vCPU-minutes."]}}